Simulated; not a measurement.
{"formula": "NaLi2CrCl6", "space_group": "C2/c", "property": "relaxed structure and formation energy", "method": {"name": "r²SCAN+U (U = 1 eV on Cr)", "program": "dft", "known_error": "On oxides and halides with a U in our tests, it missed measured formation enthalpies by 0.03 eV per atom and volumes by 1% on average. Its competing phases and elements may have used any of our builds. Put on one zero, their energies agreed within 0.13 meV per atom in nine of ten, but about one magnetic run in fifty ended in another state."}, "notes": ["A learned potential took the relaxation's first steps, and DFT finished it. No distortion of lower symmetry was looked for, except any that an order of spins or orbitals brings, so the crystal may be unstable against one.", "The hull is built from a list of measured and predicted phases of these elements, in the same method. Most of those were relaxed by a learned potential and then loosely by DFT, which in a few left the potential's cell as it was.", "The energies of the metals with a U, and of O₂, F₂ and Cl₂, each have a shift that is fitted to measured formation enthalpies.", "A label such as Cl1 counts that element's sites, in the structure's order.", "The formation energy is relative to bcc Na, bcc Li, Cr's fitted energy and Cl₂'s fitted energy.", "Our list of phases has no other structure of this formula, so none was compared.", "In our tests on five chlorides and bromides, the gap in r²SCAN with a U was up to 1.5 eV too narrow.", "r²SCAN+U can choose the wrong magnetic order, or give one to a crystal that really has none."], "caution": "Some of these results are doubtful; see the notes after them.", "values": {"formation_energy_eV_per_atom": -1.778, "energy_above_hull_meV_per_atom": 32, "band_gap_eV": 2.6, "gap_is_direct": false, "least_direct_gap_eV": 2.65, "density_g_per_cm3": 2.28, "volume_Å3_per_atom": 21.94, "magnetic_order": "antiferromagnetic", "kind_of_order_is_decided_in_this_method": false, "net_moment_μB_per_formula_unit": 0.0, "dimensions_of_bonding": 3, "is_polar": false, "nearest_neighbours_Å": {"Li–Cl": 2.34, "Cr–Cl": 2.35, "Na–Cl": 2.7}, "neighbours": {"Na": "6 Cl (2 at 2.70, 2 at 2.77 and 2 at 2.79 Å) [NaCl₆ octahedron, angles 74 to 99°]", "Li": "4 Cl (1 at 2.34, 2 at 2.39 and 1 at 2.44 Å) [LiCl₄ tetrahedron, angles 102 to 122°]", "Cr": "6 Cl (2 at 2.35, 2 at 2.37 and 2 at 2.41 Å) [CrCl₆ octahedron]", "Cl1": "1 Li at 2.34 Å, 1 Cr at 2.35 Å and 1 Na at 2.70 Å", "Cl2": "1 Cr at 2.41 Å, 1 Li at 2.44 Å and 2 Na at 2.77 and 2.79 Å", "Cl3": "1 Cr at 2.37 Å and 2 Li at 2.39 Å"}, "shortest_distances_of_other_pairs_Å": {"Na–Na": 3.84, "Na–Cr": 3.89, "Li–Li": 3.94}, "lowest_mixture_of_other_formulas": [{"formula": "Li5CrCl8", "space_group": "Cmmm", "share_of_atoms": 0.56, "formation_energy_eV_per_atom": -1.88, "structure_is_from": "the Materials Project"}, {"formula": "CrCl3", "space_group": "R-3", "share_of_atoms": 0.24, "formation_energy_eV_per_atom": -1.42, "structure_is_from": "the Materials Project"}, {"formula": "NaCl", "space_group": "Fm-3m", "share_of_atoms": 0.2, "formation_energy_eV_per_atom": -2.086, "structure_is_from": "the Materials Project"}], "energy_above_that_mixture_meV_per_atom": 32}, "structure": {"cell": {"a": 11.766, "b": 11.293, "c": 6.664, "beta": 97.67}, "sites": [["Na", "4e", 0, 0.0849, 0.25], ["Li", "8f", 0.1715, 0.4068, 0.3025], ["Cr", "4e", 0, 0.7377, 0.25], ["Cl", "8f", 0.1104, 0.2565, 0.0706], ["Cl", "8f", 0.1197, 0.1097, 0.6384], ["Cl", "8f", 0.1231, 0.4079, 0.6403]], "relaxed_in": "r²SCAN+U (U = 1 eV on Cr)", "before_relaxation": {"source": "a calculated one from the Alexandria database", "space_group": "C2/c", "cell": {"a": 11.842, "b": 11.425, "c": 6.741, "beta": 97.03}, "sites": [["Na", "4e", 0, 0.0847, 0.25], ["Li", "8f", 0.1707, 0.4067, 0.302], ["Cr", "4e", 0, 0.7364, 0.25], ["Cl", "8f", 0.1077, 0.2587, 0.0664], ["Cl", "8f", 0.1196, 0.1121, 0.6397], ["Cl", "8f", 0.1237, 0.4075, 0.6416]]}}, "notes_on_the_results": {"notes": ["The lowest orders that were compared lie within 1 meV per magnetic atom of each other, so in this method the crystal would order only below about 10 K, if at all, unless other pairs of spins couple more strongly.", "Through its 6 Cl, Na shares edges with 2 Na and 3 Cr, and corners with 6 Li. Through its 4 Cl, Li shares corners with 3 Na, 2 Li (Li–Cl–Li 111°) and 4 Cr. Through its 6 Cl, Cr shares edges with 3 Na, and corners with 8 Li.", "The magnetic order is undecided, since the lowest states are too close to rank with confidence.", "The gap depends on the order: in r²SCAN+U and on the same k-points, another state, with a net moment of 3.0 μB per formula unit, has a gap that is 0.26 eV narrower.", "Occupations of the d shells' natural orbitals, out of 1 for each spin, with U = 1 eV on Cr: Cr, majority 0.98 × 3, 0.37, 0.35 and minority 0.26, 0.24, 0.08 × 2, 0.07.", "The band gap is indirect, from a point near k = (0.67, 0, −0.47) to Γ. The least direct gap lies at the zone-boundary point k = (0, 0, 0.5). Here k is in the reciprocal axes of the conventional cell."]}, "run_times": {"relaxation_and_ground_state": ["The learned potential PET-OMat, first guess at the structure, which DFT may not use (20 atoms): 9 s on 4 vCPUs (Intel Xeon).", "r²SCAN+U single point, 4 runs (20 atoms): from 19 s (16 k-points, light settings) to 34 s (24 k-points, spin-polarised) on 4 vCPUs (Intel Xeon), summing to 1.8 min.", "r²SCAN+U single point, 9 runs (spin-polarised): from 7 s (40 atoms, 8 k-points, light settings) to 56 s (20 atoms, 96 k-points) on 16 vCPUs, summing to 2.5 min.", "r²SCAN+U relaxation (20 atoms, 24 k-points, spin-polarised, 5 steps): 12 s on 16 vCPUs (Intel Xeon).", "r²SCAN+U single point with band energies, 3 runs (20 atoms, 96 k-points, spin-polarised): from 19 s (bands at 15 k-points) to 52 s (bands at 68 k-points) on 16 vCPUs, summing to 1.8 min.", "Together these used 81 vCPU-minutes."]}}